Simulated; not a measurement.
{"formula": "(NH4)2PtCl6", "space_group": "Fm-3m", "property": "band gap", "method": {"name": "HSE06, without phonons or spin–orbit coupling, but for the values that name the coupling", "program": "dft", "known_error": ""}, "notes": ["If this gap lies between the filled and the empty d levels of Pt, excitations within that shell can absorb light far below it.", "The change that spin–orbit coupling makes to the gap is from HSE06 made self-consistent with it."], "structure": {"cell": {"a": 9.724}, "sites": [["N", "8c", 0.25, 0.25, 0.25], ["H", "32f", 0.3108, 0.3108, 0.3108], ["Pt", "4a", 0, 0, 0], ["Cl", "24e", 0.2397, 0, 0]], "relaxed_in": "r²SCAN+rVV10", "starting_structure": "a calculated one from the Open Quantum Materials Database"}, "values": {"band_gap_eV": 3.02, "gap_type": "direct", "valence_top_at": "X", "conduction_bottom_at": "X", "least_direct_gap_eV": 3.02, "band_gap_with_spin_orbit_eV": 2.91, "least_direct_gap_with_spin_orbit_eV": 2.91}, "ground_state": {"method": "r²SCAN+rVV10", "program": "dft", "energy_above_hull_meV_per_atom": 5, "band_gap_eV": 1.91, "band_gap_with_spin_orbit_eV": 1.78, "magnetic_order": "none"}, "notes_on_the_results": {"notes": ["The remaining notes are on the crystal's structure and ground state.", "The crystal lies 5 meV per atom above another structure of this formula, one built by analogy with a form of N₂H₈PdCl₆, in space group P2_1/c."]}, "run_times": {"this_property": ["HSE06 single point, 2 runs (17 atoms): 7 s (16 k-points) and 12 s (4×4×4 k-mesh) on 16 vCPUs (AMD EPYC).", "HSE06+SOC single point (17 atoms, 16 k-points): 25 s on 16 vCPUs (AMD EPYC).", "Together these used 12 vCPU-minutes."]}}